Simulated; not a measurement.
{"formula": "TiNiSi", "space_group": "Pnma", "property": "dilute substitutional solute", "of": {"solute": "Te"}, "method": {"name": "r²SCAN supercell, relaxed in a fixed cell and corrected for its strain", "program": "dft", "known_error": "In pure non-magnetic metals, plain r²SCAN missed 22 measured heats of solution by 0.13 eV on average and up to 0.5, 32 changes of volume by 0.6 Å³ and up to 3.8, with transition metals' the worst, and 18 bindings with a vacancy by 0.07 eV and up to 0.2, and all three heats at saturation were 0.3 to 0.7 eV too high; no compound was checked."}, "notes": ["One atom of Te took the place of one of Si or Ni or Ti in a supercell of 48 atoms that repeats every 9.3 Å, and the atoms were relaxed in the fixed cell. Each of three unlike sites was calculated."], "caution": "The crystal's structure or ground state is in some doubt; see the notes after the results.", "structure": {"cell": {"a": 6.128, "b": 3.642, "c": 6.967}, "sites": [["Ti", "4c", 0.0218, 0.25, 0.1814], ["Ni", "4c", 0.1401, 0.25, 0.5603], ["Si", "4c", 0.2667, 0.25, 0.8787]], "relaxed_in": "r²SCAN", "starting_structure": "a measured one from the Crystallography Open Database"}, "values": {"replaces": "Si", "heat_of_solution_from_its_element_eV": -0.05, "chemical_potential_of_the_replaced_atom_for_that_heat_from_its_element_eV": -1.8, "heat_of_solution_at_saturation_eV": 1.22, "change_of_volume_Å3_per_solute_atom": 10.0}, "ground_state": {"method": "r²SCAN", "program": "dft", "energy_above_hull_meV_per_atom": 0, "magnetic_order": "none"}, "notes_on_the_results": {"notes": ["Its heat of solution on Si is −0.05 eV, counted from trigonal Te (space group P3_121), so dissolving it gives off heat. That is for the growth of the host that favours the solute most, with a chemical potential, counted from the element at 0 K, of −1.80 eV for Si, in equilibrium with solid TiNi from the Materials Project. The heat would be 3.45 eV on Ni and 3.49 eV on Ti, in the growth that favours each. So those differences needn't be site preferences. The Te prefers the site of Si to that of Ni by 3.91 eV where the host is grown poorest in Si, the site of Si to that of Ni by 1.83 eV where it is poorest in Ni, and the site of Si to that of Ti by 1.89 eV where it is poorest in Ti. At saturation the heat on Si is 1.22 eV, with chemical potentials, counted from the elements at 0 K, of −0.98 eV for Te and −1.51 eV for Si, in equilibrium with solid Ti₆Ni₁₆Si₇ from the Materials Project, solid TiNi₃ from the Materials Project and solid Ti₃Te₄ from the Materials Project. The higher the heat at saturation, the less dissolves.", "With the Te on Si, relaxing moves the nearest atoms: 4 Ni by 0.13 Å outwards; 5 Ti by 0.10 Å outwards on average. The Te ends 0.02 Å off the site, and as nearest neighbours has 4 Ni at 2.43 to 2.47 Å and 5 Ti at 2.68 to 2.71 Å. By the cell's stress and the host's bulk modulus, each atom of Te would swell the crystal by 10.0 Å³, or 78% of a mean atom's volume. For the fixed cell's strain, 0.06 eV has been taken off its energy there. For a large misfit, larger cells changed the heats by up to 0.2 eV in our three tests, and may change them by more. This state has no moments, and no run started with one on the solute.", "On Ni the Te would change the volume by +13.7 Å³, and has 4 Si at 2.58 to 2.67 Å, 6 Ti at 2.73 to 3.00 Å and 2 Ni at 2.91 Å. On Ti it would change the volume by +10.6 Å³, and has 5 Si at 2.56 to 2.86 Å, 6 Ni at 2.74 to 3.14 Å and 2 Ti at 2.88 Å.", "No site between the atoms was calculated. Each cell was relaxed again after the Te had been pushed 0.3 Å off its place, so that no symmetry could hold it. That gained no more than 0.02 eV. A lower form may still have been missed. Zero-point motion and the entropy of vibrations are left out.", "The remaining notes are on the crystal's structure and ground state.", "Learned potentials relaxed some other structures of this formula and put them higher, and DFT didn't calculate them, so one may still be lower."]}, "run_times": {"this_property": ["Choice of a supercell: 2 s on 16 vCPUs (Intel Xeon).", "r²SCAN single point (12 atoms, 980 k-points): 22 s on 4 vCPUs (AMD EPYC).", "r²SCAN single point, 8 runs: from 10 s (12 atoms, 980 k-points) to 2.5 min (48 atoms, 245 k-points) on 16 vCPUs (AMD EPYC), summing to 8.9 min.", "r²SCAN relaxation in a fixed cell, 9 runs (48 atoms, 3×3×3 k-mesh): from 21 s (4 steps) to 49 s (5 steps) on 16 vCPUs (AMD EPYC), summing to 6.0 min.", "Together these used 4.0 vCPU-hours.", "Its runs, timed or not, include those on the perfect crystal, but not any shared ones behind its elements' energies and its competing phases."]}}